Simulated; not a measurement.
{"formula": "La2TiIr4Si3", "space_group": "P-4m2", "property": "orbital make-up of the electronic states", "method": {"name": "r²SCAN, with Löwdin's projections of the states", "program": "our DFT code", "known_error": "In our tests on 61 crystals, our DFT code and VASP agreed within 0.05 eV on a centre and 1 point on a share nine times in ten, but another choice of orbitals often changes a share by 10 to 60% of itself, and typically moves a centre by 0.1 eV, or by 0.3 for an early metal's d and 0.7 for a metal's p."}, "notes": ["Our DFT code projects the states on free atoms' orbitals, made orthogonal by Löwdin's method, and our own script averages over energy, so counts and shares are approximate.", "A shell's centre is the mean energy of the middle 80% of its filled states, over all its element's atoms, and its marks are the means around their 10% and 90% points. Its count includes its share of the bonds, so a formally empty shell has one too.", "Energies are from the Fermi level, and states are counted down to −12 eV, or −17 for La 5d, Ti 3d and Si 3p. A shell may have gaps between its marks, so its centre is a mean and needn't be a level. Weight in a distant band can pull a mark far out, and the centre too.", "Densities of states are of both spins, and are converged to about 5%, except beside narrow peaks and in dips. Those at the Fermi level are averaged over about 0.1 eV, so beside a steep edge they take in its tail.", "The rest of the states lies in shells that aren't named, such as most elements' outer s, or in no orbital, as between the atoms. Most metals' empty p shells aren't projected on, so their neighbours' counts and shares take in part of that weight.", "The d shell of La is wide enough to take in part of the neighbours' states, so its weight in the filled states and at the Fermi level can be too high.", "The f shell of La is empty in the free atom, so its count is mixed in from other states, and its weight in the filled states and at the Fermi level depends much on the projection.", "These states are calculated without spin–orbit coupling, which would split Ir 5d."], "structure": {"cell": {"a": 4.152, "c": 10.435}, "sites": [["La", "2g", 0, 0.5, 0.2531], ["Ti", "1a", 0, 0, 0], ["Ir", "1c", 0.5, 0.5, 0.5], ["Ir", "1d", 0, 0, 0.5], ["Ir", "2g", 0, 0.5, 0.8611], ["Si", "1b", 0.5, 0.5, 0], ["Si", "2g", 0, 0.5, 0.6218]], "relaxed_in": "r²SCAN", "starting_structure": "a calculated one from the Alexandria database"}, "values": {"filled_shells": {"La 5d": {"electrons_per_atom": 2.2, "centre_eV": -2.91, "lower_mark_eV": -7.5, "upper_mark_eV": -0.3}, "La 4f": {"electrons_per_atom": 0.2, "centre_eV": -2.26, "lower_mark_eV": -5.0, "upper_mark_eV": -0.2}, "Ti 3d": {"electrons_per_atom": 2.8, "centre_eV": -2.42, "lower_mark_eV": -4.9, "upper_mark_eV": -0.3}, "Ir 5d": {"electrons_per_atom": 8.0, "centre_eV": -3.33, "lower_mark_eV": -5.4, "upper_mark_eV": -1.6}, "Si 3p": {"electrons_per_atom": 2.8, "centre_eV": -4.04, "lower_mark_eV": -6.6, "upper_mark_eV": -0.8}}, "states_at_the_fermi_level_per_eV_per_atom": 0.47, "mean_states_per_eV_per_atom_in_ranges_from_the_fermi_level": {"−1.5 to 0 eV": 0.5, "−0.3 to 0 eV": 0.58, "0 to 0.3 eV": 0.66, "0 to 1.5 eV": 0.51}, "shares_at_the_fermi_level_percent": {"La 5d": 24, "Ir 5d": 22, "Ti 3d": 21, "Si 3p": 19, "La 4f": 4, "the rest": 10}, "states_at_the_fermi_level_per_eV_per_atom_of_its_element": {"La 5d": 0.57, "La 4f": 0.085, "Ti 3d": 0.99, "Ir 5d": 0.25, "Si 3p": 0.3}}, "ground_state": {"method": "r²SCAN", "program": "our DFT code", "energy_above_hull_meV_per_atom": 0, "magnetic_order": "none"}, "notes_on_the_results": {"notes": ["Within 1.5 eV of the Fermi level the density of states, per eV and atom and averaged over about 0.1 eV, is highest (0.79) at +0.25 eV. It stays above half of that from −1.08 to +0.97 eV. Within 1.5 eV of the Fermi level it is lowest (0.29) at +1.40 eV."]}, "run_times": {"this_property": ["Our DFT code, r²SCAN single point with density of states (10 atoms, 324 k-points, 1,792-point k-mesh for the density of states): 26 s on 16 vCPUs (AMD EPYC)."]}}